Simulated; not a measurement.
{"formula": "MgScGaO4", "space_group": "Imma", "property": "point defect", "of": {"defect": "Si on Ga's site"}, "method": {"name": "HSE06 supercell at one k-point, with the atoms held where r²SCAN left them after a search in PBEsol, and corrected for its size", "program": "VASP 6.6.1, with our DFT code for the band gap and the permittivities, and pydefect 0.10.1 for the correction"}, "notes": ["Charges from +1 to −1 were calculated, in a supercell of 84 atoms whose images lie 10.3 Å apart. There, at one mean-value k-point, away from Γ, VASP relaxed ten defect structures with PBEsol, and then, with r²SCAN, the best at each charge that the defect held. A relaxation stops, often at its first step in the second functional, once it is predicted to gain under 4 meV more in the first or 8 meV in the second, and that gain is counted. One that runs out of steps may have up to 50 meV left. The size correction (after Kumagai and Oba) uses a static permittivity of 11.2 to 12.2 by axis.", "Only the nearest neighbours are listed, so longer bonds may be left out.", "The remaining notes are on the crystal's structure and ground state.", "The gap in r²SCAN is typically 20 to 30% too narrow, by our tests."], "caution": "Some of these results are doubtful; see the notes after them.", "structure": {"cell": {"a": 5.943, "b": 6.068, "c": 8.454}, "sites": [["Mg", "4c", 0.25, 0.25, 0.25], ["Sc", "4a", 0, 0, 0], ["Ga", "4e", 0, 0.25, 0.6293], ["O", "8h", 0, 0.007, 0.2468], ["O", "8i", 0.2435, 0.25, 0.0031]], "relaxed_in": "r²SCAN", "starting_structure": "a calculated one from the Alexandria database"}, "values": {"host_band_gap_eV": 4.78, "stable_charges": [1, 0], "transition_levels": [{"charges": "+1/0", "above_valence_band_eV": 4.73, "below_conduction_band_eV": 0.04, "kind": "shallow donor"}]}, "ground_state": {"method": "r²SCAN", "program": "our DFT code", "energy_above_hull_meV_per_atom": 36, "magnetic_order": "none"}, "notes_on_the_results": {"notes": ["VASP then ran HSE06 on two of the defect's structures and on the perfect cell, with the atoms held. Those are the states that were stable in r²SCAN or might become so, and the hybrid hasn't tested any other charge. The valence-band top is the perfect cell's highest level, moved by r²SCAN's step from its k-point to the true top, and the gap of 4.8 eV is HSE06's by our DFT code.", "As the Fermi level rises through the gap, the defect's charge goes from +1 to 0. (+1/0) is shallow: no deeper state of its electron was found, and a hydrogen-like model with a calculated band mass of 0.44 free-electron masses binds it by roughly 0.045 eV. No negative state was found to be stable in the gap.", "Counting from the valence-band top, the study from r²SCAN's energies, in the same gap, has (+1/0) shallow, about 0.045 eV from the conduction-band bottom by a hydrogen-like model.", "At a charge of +1, it has 4 O at 1.68 Å, where Ga had 4 O at 1.88 Å.", "In HSE06 some of the charge is in a band at a charge of 0, so that state is left out.", "These further numbers aren't settled. A state at a charge of 0 isn't counted, since some of the charge is in a band. If it is counted, then by HSE06's own states, at +1 and 0, (+1/0) lies 0.33 eV inside the conduction band. The energy of so spread an electron depends on the cell. At its one k-point, the perfect crystal's lowest empty level lies 0.73 eV above the conduction-band bottom, and the electron gains up to 0.14 eV by exchange with itself.", "A shallow level's depth isn't the hybrid's own, since the model takes its mass and permittivity from the study in r²SCAN. HSE06 often makes so wide a gap too narrow, by a few tenths of an eV or, in the widest, by over 2 eV, so levels may lie further from one edge or both than is given, and one just inside the true gap may be missed."], "on_the_method": {"known_error": "Twenty donors' levels were 0.13 eV from measured ones on average, but the eight deeper than 0.1 eV were 0.3 off and the worst 1.2."}}, "run_times": {"this_property": ["Our DFT code, r²SCAN single point (14 atoms, 4×4×4 k-mesh): 8 s on 4 vCPUs (Intel Xeon).", "Our DFT code, HSE06 single point with band energies (14 atoms, 45 k-points, bands at 2 k-points): 18 s on 16 vCPUs (AMD EPYC).", "Our DFT code, r²SCAN single point with band energies (14 atoms, 5×5×5 k-mesh, bands at 4 k-points): 10 s on 4 vCPUs (Intel Xeon).", "Our DFT code, r²SCAN DFPT Γ-point phonons, permittivity and Born charges with their ground state (14 atoms, 4×4×4 k-mesh, further k-points of its own for the field's response): 21 s on 16 vCPUs (AMD EPYC).", "pydefect, finite-size charge corrections, 15 runs: 1 to 3 s each on 4 vCPUs (AMD EPYC), summing to 27 s.", "Its runs, timed or not, include those on the perfect crystal, and the semilocal search for the defect's structures."]}}